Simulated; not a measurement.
{"formula": "KZnP", "space_group": "P6_3/mmc", "property": "effective masses", "method": {"name": "r²SCAN without spin–orbit coupling or phonons, as the bare bands' conductivity masses, averaged over each edge's carriers at 300 K", "program": "The DFT code and BoltzTraP2 26.3.1", "known_error": "In our tests against HSE06 with spin–orbit coupling, r²SCAN's mean masses were 8% off for the electrons of 12 semiconductors and 13% off for the holes of nine, which were mostly too light."}, "notes": ["A carrier's mass is the harmonic mean over directions.", "The distance to the next band is the least at one k-point, among the states within 0.1 eV of the edge.", "Spin–orbit coupling splits a degenerate valence top, and can make the holes' density-of-states mass lighter.", "The remaining notes are on the crystal's structure and ground state.", "The gap in r²SCAN is typically 20 to 30% too narrow, by our tests."], "structure": {"cell": {"a": 4.061, "c": 10.148}, "sites": [["K", "2a", 0, 0, 0], ["Zn", "2c", "1/3", "2/3", 0.25], ["P", "2d", "1/3", "2/3", 0.75]], "relaxed_in": "r²SCAN", "starting_structure": "a measured one from the Crystallography Open Database"}, "values": {"electron_mass_mₑ": 0.38, "electron_masses_by_direction_mₑ": {"in the ab plane": 0.33, "along c": 0.55}, "electron_density_of_states_mass_mₑ": 0.49, "effective_density_of_conduction_states_at_300_K_per_cm3": 8.5e+18, "conduction_bottom_at": "Γ", "distance_to_the_next_conduction_band_eV": 0.74, "hole_mass_mₑ": 0.45, "hole_masses_by_direction_mₑ": {"in the ab plane": 0.31, "along c": 7.2}, "hole_density_of_states_mass_mₑ": 1.3, "effective_density_of_valence_states_at_300_K_per_cm3": 3.6e+19, "valence_top_at": "Γ", "distance_to_the_next_valence_band_eV": 0.0}, "ground_state": {"method": "r²SCAN", "program": "dft", "energy_above_hull_meV_per_atom": 0, "magnetic_order": "none"}, "notes_on_the_results": {"notes": ["Two bands meet at the valence top."]}, "run_times": {"this_property": ["r²SCAN single point with band energies, 4 runs (6 atoms, 108 k-points): from 6 s (bands at 42 k-points) to 9 s (bands at 117 k-points) on 4 vCPUs (AMD EPYC), summing to 31 s.", "r²SCAN single point with band energies, 2 runs (6 atoms, 108 k-points, bands at 320 k-points): 6 to 9 s each on 16 vCPUs (AMD EPYC).", "BoltzTraP2, band interpolation and Boltzmann transport (6 atoms, 6 bands, 467 irreducible k-points): 20 s on 4 vCPUs (Intel Xeon).", "Together these used 7.4 vCPU-minutes."]}}